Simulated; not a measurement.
{"formula": "KLi6RuO6", "space_group": "R-3m", "property": "refractive index and optical absorption", "method": {"name": "r²SCAN by independent particles, moved to HSE06's gap, without excitons, local fields, phonons or spin–orbit coupling", "program": "dft", "known_error": "We have no test on magnets, and in our tests on 54 other crystals with direct gaps over 1.2 eV, it missed the refractive index measured below the gap by 3% on average."}, "notes": ["In a magnet one shift for all transitions is crude, and those within an ion's own shell, which colour many such crystals, are missing.", "The onsets share the error of HSE06's gap. In our one test on a magnet of a 4d or 5d metal HSE06's gap was about 2 eV wider than the measured one, and in 44 magnetic insulators of 3d metals it missed by 0.7 eV on average.", "The remaining notes are on the crystal's structure and ground state.", "r²SCAN can choose the wrong magnetic order, or give one to a crystal that really has none."], "caution": "The crystal's structure or ground state is in some doubt; see the notes after the results.", "values": {"refractive_index_at_long_wavelengths": 1.99, "electronic_permittivity": 3.97, "refractive_index_at_589_nm": 2.08, "refractive_index_at_589_nm_by_polarisation": {"across c": 2.1, "along c": 2.05}, "birefringence_at_long_wavelengths": 0.044, "birefringence_at_589_nm": 0.053, "abbe_number": 13, "onset_of_direct_absorption_at_1_per_μm_eV": 3.3, "onset_above_band_gap_eV": 0.04, "onset_of_direct_absorption_at_10_per_μm_eV": 3.33, "direct_absorption_at_589_nm_per_μm": 0, "efficiency_of_an_ideal_solar_cell_0.5_μm_thick_by_direct_absorption_percent": 1.3}, "structure": {"cell": {"a": 8.136, "c": 7.091}, "sites": [["K", "3a", 0, 0, 0], ["Li", "18g", 0.3395, 0, 0.5], ["Ru", "3b", 0, 0, 0.5], ["O", "18h", 0.1172, 0.8828, 0.6555]], "relaxed_in": "r²SCAN", "starting_structure": "a calculated one from the Open Quantum Materials Database"}, "ground_state": {"method": "r²SCAN", "program": "dft", "energy_above_hull_meV_per_atom": 0, "magnetic_order": "antiferromagnetic"}, "notes_on_the_results": {"notes": ["Every transition is moved up by 1.35 eV, which makes the least direct gap 3.30 eV, as in HSE06. The band gap in HSE06 is 3.26 eV, and without phonons nothing is absorbed between the two.", "The transition across r²SCAN's least direct gap is weak: its Kane energy 2|p|²/m is 0.11 eV, as a mean over polarisations (0.17 across c and 0.00 along c). That is summed over the 2 transitions within about 0.03 eV of the lowest. The first transition at that point whose mean Kane energy is 1 eV or more lies 2.90 eV higher. But absorption is strong just above that gap, so the transition across the least direct gap doesn't describe the edge.", "Up to 10 eV, the mean ε₂, smoothed by 0.1 eV, has peaks of 2.4 at 3.4 eV, 5.8 at 4.6 eV, 4.4 at 6.9 eV and 3.4 at 8.6 eV.", "The remaining notes are on the crystal's structure and ground state.", "Without a U, the gap in r²SCAN of a compound with moments on an open d shell can be several times too narrow.", "The ground state leaves out spin–orbit coupling, which is strong on Ru, and can change or remove the moments, and with them the order and any gap."]}, "run_times": {"this_property": ["HSE06 single point with band energies (28 atoms, 32 k-points, bands at 2 k-points, spin-polarised): 30 s on 16 vCPUs (AMD EPYC).", "r²SCAN single point with independent-particle optics (28 atoms, 175 k-points, 156 bands, k·p interpolation between the k-points, spin-polarised): 68 s on 16 vCPUs (Intel Xeon).", "r²SCAN single point with independent-particle optics (28 atoms, 175 k-points, 1 k-point for the optics, 47 empty bands, spin-polarised): 11 s on 16 vCPUs (AMD EPYC).", "Together these used 29 vCPU-minutes."]}}